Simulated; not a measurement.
{"formula": "SrY2Si3O10", "space_group": "P-1", "property": "point defect", "of": {"defect": "Nd on Y's site", "site": ["Y", "2i", 0.3609, 0.7458, 0.9927]}, "method": {"name": "HSE06 supercell at one k-point, with the atoms held where r²SCAN left them after a search in PBEsol, and corrected for its size, with the 4f electrons of Nd held in the core, as many as Nd³⁺ has", "program": "VASP 6.6.1, with our DFT code for the band gap and the permittivities, and pydefect 0.10.1 for the correction", "known_error": "This sort of defect wasn't checked systematically, but donors' levels deeper than 0.1 eV were 0.3 eV from measured ones on average, and anion vacancies' 0.5 eV; any level at which the 4f shell of Nd gains or loses an electron is missing, and so is any charge that needs one."}, "notes": ["An electron that might trap itself beside it wasn't sought.", "The remaining notes are on the crystal's structure and ground state.", "The gap in r²SCAN is typically 20 to 30% too narrow, by our tests."], "caution": "Some of these results are doubtful; see the notes after them.", "values": {"stable_charges": null, "transition_levels": null}, "structure": {"cell": {"a": 6.763, "b": 6.901, "c": 9.281, "alpha": 72.31, "beta": 86.39, "gamma": 88.05}, "sites": [["Sr", "2i", 0.0977, 0.4057, 0.3179], ["Y", "2i", 0.3406, 0.237, 0.6903], ["Y", "2i", 0.3609, 0.7458, 0.9927], ["Si", "2i", 0.1651, 0.8583, 0.3319], ["Si", "2i", 0.1726, 0.2272, 0.0412], ["Si", "2i", 0.3791, 0.755, 0.6273], ["O", "2i", 0.0303, 0.2781, 0.618], ["O", "2i", 0.0329, 0.7088, 0.0371], ["O", "2i", 0.1153, 0.0855, 0.2195], ["O", "2i", 0.2397, 0.8859, 0.4883], ["O", "2i", 0.2698, 0.5445, 0.7169], ["O", "2i", 0.3184, 0.3994, 0.0656], ["O", "2i", 0.3226, 0.1029, 0.9546], ["O", "2i", 0.3308, 0.7427, 0.2506], ["O", "2i", 0.3862, 0.8945, 0.7404], ["O", "2i", 0.4116, 0.2929, 0.4482]], "relaxed_in": "r²SCAN", "starting_structure": "a measured one from the Crystallography Open Database"}, "ground_state": {"method": "r²SCAN", "program": "our DFT code", "energy_above_hull_meV_per_atom": 0, "magnetic_order": "none"}, "notes_on_the_results": {"notes": ["Charges from +2 to −2 were calculated, in a supercell of 64 atoms whose images lie 9.5 Å apart. There, at one mean-value k-point, away from Γ, VASP relaxed 20 defect structures with PBEsol, and then, with r²SCAN, the best at each charge that the defect held. A relaxation stops, often at its first step in the second functional, once it is predicted to gain under 4 meV more in the first or 8 meV in the second, and that gain is counted. One that runs out of steps may have up to 50 meV left. The size correction (after Kumagai and Oba) uses a static permittivity of 8.7 to 11.2 by axis. Of two sites it is on the one that is lowest at a charge of 0, by 0.31 eV in PBEsol. Its other charges were started only there, and on another site its levels may differ.", "VASP then ran HSE06 on four of the defect's structures and on the perfect cell, with the atoms held. Those are the states that were stable in r²SCAN or might become so, and the hybrid hasn't tested any other charge. The valence-band top is the perfect cell's highest level, moved by r²SCAN's step from its k-point to the true top, and the gap of 6.8 eV is HSE06's by our DFT code.", "Its levels in HSE06 aren't settled, since the study in r²SCAN, with self-interaction taken out, traps a hole on it, and the hybrid binds it less than that study does, and by under 0.6 eV if at all, on a structure from that study.", "Counting from the valence-band top, the study from r²SCAN's energies, in the same gap, has (+1/0) at 1.06 eV; (0/−1) at 6.67 eV. That study's energy at a charge of +1 isn't plain r²SCAN's, whose self-interaction tends to spread a carrier. The trapped hole's energy is taken from its orbital, as calculated in the same structure without that carrier. Not all of that study's levels are settled.", "These further numbers aren't settled. By HSE06's own states, at +1, 0, −1 and −2, (+1/0) lies 0.26 eV above the valence-band top, and (0/−1) lies 0.04 eV below the conduction-band bottom."]}, "run_times": {"this_property": ["Our DFT code, r²SCAN single point (32 atoms, 24 k-points): 6 s on 16 vCPUs (AMD EPYC).", "Our DFT code, HSE06 single point with band energies (32 atoms, 18 k-points, bands at 1 k-point): 2.8 min on 16 vCPUs (AMD EPYC).", "Our DFT code, r²SCAN single point with band energies (32 atoms, 54 k-points, bands at 4 k-points): 13 s on 16 vCPUs (Intel Xeon).", "Our DFT code, r²SCAN DFPT Γ-point phonons, permittivity and Born charges with their ground state (32 atoms, 24 k-points, further k-points of its own for the field's response): 86 s on 16 vCPUs (AMD EPYC).", "pydefect, finite-size charge corrections, 28 runs: 2 to 4 s each on 4 vCPUs, summing to 60 s.", "Its runs, timed or not, include those on the perfect crystal, and the semilocal search for the defect's structures."]}}